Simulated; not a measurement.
{"formula": "TiTaAlN", "space_group": "P-6m2", "property": "relaxed structure and formation energy", "method": {"name": "r²SCAN", "program": "dft", "known_error": "On compounds other than oxides and halides in our tests, it missed measured formation enthalpies by 0.06 eV per atom and volumes by 1.6% on average. Its competing phases and elements may have used any of our builds. Put on one zero, their energies agreed within 0.13 meV per atom in nine of ten, but about one magnetic run in fifty ended in another state."}, "notes": ["A learned potential took the relaxation's first steps, and DFT finished it. No distortion of lower symmetry was looked for, except any that an order of spins or orbitals brings, so the crystal may be unstable against one.", "The values with spin–orbit coupling rest on a further run, with no atom moved. All the others leave it out.", "The hull is built from a list of measured and predicted phases of these elements, in the same method. Most of those were relaxed by a learned potential and then loosely by DFT, which in a few left the potential's cell as it was.", "In our tests the cohesive energies of 22 transition metals missed by 0.4 eV per atom on average, and a compound carries its elements' errors in proportion.", "The states at the Fermi level are averaged over about 0.1 eV.", "A label such as Al1 counts that element's sites, in the structure's order.", "The formation energy is relative to ω-Ti (lower in r²SCAN than its usual form), bcc Ta, fcc Al and N₂ molecules.", "Our list of phases has no other structure of this formula, so none was compared."], "values": {"formation_energy_eV_per_atom": -1.038, "energy_above_hull_meV_per_atom": 99, "cohesive_energy_eV_per_atom": 6.29, "band_gap_eV": 0.0, "states_at_fermi_level_per_eV_per_atom": 0.39, "unenhanced_sommerfeld_coefficient_mJ_per_K2_per_mol_of_atoms": 0.92, "density_g_per_cm3": 8.35, "volume_Å3_per_atom": 13.42, "magnetic_order": "none", "formation_energy_with_spin_orbit_eV_per_atom": -1.038, "band_gap_with_spin_orbit_eV": 0.0, "states_at_fermi_level_with_spin_orbit_per_eV_per_atom": 0.38, "dimensions_of_bonding": 3, "is_polar": false, "nearest_neighbours_Å": {"Ti–N": 2.08, "Ta–N": 2.18, "Ti–Al": 2.81, "Ta–Al": 2.83}, "neighbours": {"Ti": "3 N at 2.08 Å, 3 Al at 2.81 Å, 6 Ti at 2.98 Å and 3 Ta at 3.03 Å", "Ta": "3 N at 2.18 Å, 3 Al at 2.83 Å, 6 Ta at 2.98 Å and 3 Ti at 3.03 Å", "Al1": "6 Ta at 2.83 Å and 6 Al at 2.98 Å [anticuboctahedron]", "Al2": "6 Ti at 2.81 Å and 6 Al at 2.98 Å [anticuboctahedron]", "N": "3 Ti at 2.08 Å and 3 Ta at 2.18 Å [NTi₃Ta₃ octahedron]"}, "lowest_mixture_of_other_formulas": [{"formula": "AlTi4N3", "space_group": "P6_3/mmc", "share_of_atoms": 0.5, "formation_energy_eV_per_atom": -1.639, "structure_is_from": "the Materials Project"}, {"formula": "Ta2Al", "space_group": "P4_2/mnm", "share_of_atoms": 0.375, "formation_energy_eV_per_atom": -0.302, "structure_is_from": "the Materials Project"}, {"formula": "AlN", "space_group": "P6_3mc", "share_of_atoms": 0.125, "formation_energy_eV_per_atom": -1.631, "structure_is_from": "the Materials Project"}], "energy_above_that_mixture_meV_per_atom": 99}, "structure": {"cell": {"a": 2.985, "c": 13.914}, "sites": [["Ti", "2g", 0, 0, 0.3404], ["Ta", "2h", "1/3", "2/3", 0.1616], ["Al", "1a", 0, 0, 0], ["Al", "1d", "1/3", "2/3", 0.5], ["N", "2i", "2/3", "1/3", 0.2572]], "relaxed_in": "r²SCAN", "before_relaxation": {"source": "a calculated one from the Open Quantum Materials Database", "space_group": "P-6m2", "cell": {"a": 3.009, "c": 13.863}, "sites": [["Ti", "2g", 0, 0, 0.3407], ["Ta", "2h", "1/3", "2/3", 0.1621], ["Al", "1a", 0, 0, 0], ["Al", "1d", "1/3", "2/3", 0.5], ["N", "2i", "2/3", "1/3", 0.257]]}}, "notes_on_the_results": {"notes": ["Through its 3 N, Ti shares edges with 3 Ta, and corners with 6 Ti (Ti–N–Ti 92°) and 3 Ta. Through its 3 N, Ta shares edges with 3 Ti, and corners with 3 Ti and 6 Ta (Ta–N–Ta 87°). That count leaves out Al.", "No lower state came from starting with parallel or opposed spins."]}, "run_times": {"relaxation_and_ground_state": ["The learned potential PET-MAD, first guess at the structure, which DFT may not use (8 atoms): 12 s on 4 vCPUs (AMD EPYC).", "r²SCAN single point, 9 runs: from 9 s (8 atoms, 432 k-points, light settings) to 46 s (16 atoms, 288 k-points, spin-polarised, light settings) on 4 vCPUs (Intel Xeon), summing to 2.9 min.", "r²SCAN single point, 2 runs (16 atoms, 288 k-points, spin-polarised, light settings): 24 to 25 s each on 16 vCPUs (Intel Xeon).", "r²SCAN relaxation (8 atoms, 441 k-points, 5 steps): 18 s on 4 vCPUs (Intel Xeon).", "r²SCAN relaxation (8 atoms, 1,156 k-points, 4 steps): 6 s on 16 vCPUs (Intel Xeon).", "r²SCAN single point with band energies (8 atoms, 507 k-points, bands at 174 k-points): 19 s on 4 vCPUs (Intel Xeon).", "r²SCAN single point with density of states (8 atoms, 300 k-points, 2,400-point k-mesh for the density of states): 15 s on 4 vCPUs (Intel Xeon).", "r²SCAN+SOC single point with density of states (8 atoms, 300 k-points, 2,400-point k-mesh for the density of states): 15 s on 16 vCPUs (Intel Xeon).", "Together these used 34 vCPU-minutes."]}}